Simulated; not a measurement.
{"formula": "Ta3Mo13", "space_group": "Amm2", "property": "electric field gradients and quadrupole couplings", "method": {"name": "r²SCAN", "program": "dft", "known_error": "In our tests on 74 crystals, 83 quadrupole couplings of various elements lay typically 10% from the measured ones, and within 25% four times in five, though small ones can be far off."}, "notes": ["Spin–orbit coupling is left out, which can move the gradients at and beside Ta. In our tests it moved some heavy elements' by next to nothing, and Bi's in Bi₂Se₃ by over half."], "caution": "Some of these results are doubtful; see the notes after them.", "structure": {"cell": {"a": 6.354, "b": 8.971, "c": 8.997}, "sites": [["Ta", "2a", 0, 0, 0], ["Ta", "4c", 0.2519, 0, 0.2568], ["Mo", "2a", 0, 0, 0.508], ["Mo", "2b", 0.5, 0, 0.0025], ["Mo", "2b", 0.5, 0, 0.5082], ["Mo", "4c", 0.2516, 0, 0.7527], ["Mo", "4d", 0, 0.2478, 0.7547], ["Mo", "4e", 0.5, 0.2471, 0.755], ["Mo", "8f", 0.2514, 0.2489, 0.5046]], "relaxed_in": "r²SCAN", "starting_structure": "a calculated one from the Alexandria database"}, "values": {"sites": null}, "ground_state": {"method": "r²SCAN", "program": "dft", "energy_above_hull_meV_per_atom": 18, "magnetic_order": "none"}, "notes_on_the_results": {"notes": ["The gradients are for atoms at rest. Vzz is the tensor's principal value of largest size, in 10²¹ V/m², and η its asymmetry. C_Q is the size of eQVzz/h, for ⁹⁵Mo, which has spin 5/2 and Q = −22 mb (Stone, IAEA, INDC(NDS)-0833, 2021). A site's number counts its element's sites in the structure's order. None is given as a value, since a gradient at Mo didn't settle.", "The gradient at Mo1 didn't settle, since its Vzz of about +0.27 changes by 0.07 on a coarser mesh of k-points.", "At Mo2, Vzz = −1.76 along a and η = 0.32, so ⁹⁵Mo has C_Q = 0.936 MHz and its highest NQR line at 0.275 MHz.", "The gradient at Mo3 didn't settle, since its Vzz of about +0.07 changes by 0.12 on a coarser mesh of k-points.", "The gradient at Mo4 didn't settle, since its Vzz of about +0.12 changes by 0.09 on a coarser mesh of k-points.", "At Mo5, Vzz = −1.63 at 59° to its shortest bond (to Mo) and η = 0.12, so ⁹⁵Mo has C_Q = 0.870 MHz and its highest NQR line at 0.260 MHz. A coarser mesh of k-points changes it by 9%.", "At Mo6, Vzz = +0.42 at 36° to its shortest bond (to Mo) and η = 0.18, so ⁹⁵Mo has C_Q = 0.221 MHz and its highest NQR line at 0.066 MHz. A coarser mesh of k-points changes it by 23%.", "At Mo7, Vzz = −1.70 at 59° to its shortest bond (to Mo) and η = 0.25, so ⁹⁵Mo has C_Q = 0.906 MHz and its highest NQR line at 0.268 MHz. A coarser mesh of k-points changes it by 9%.", "By Löwdin's projections, Mo2's d orbitals hold 5.26 electrons, and dxy + dx²−y² − (dxz + dyz)/2 − dz² is 0.00, with z along the axis of Vzz; Mo5's d orbitals hold 5.26 electrons, and dxy + dx²−y² − (dxz + dyz)/2 − dz² is +0.01, with z along the axis of Vzz; Mo7's d orbitals hold 5.23 electrons, and dxy + dx²−y² − (dxz + dyz)/2 − dz² is +0.01, with z along the axis of Vzz. These counts move charge from anions to cations, so they compare only between sites with like neighbours, and to about 0.03 electron. A positive imbalance makes Vzz more positive, but uneven p orbitals, which aren't counted, often outweigh it.", "Vzz at other sites: Ta1 +2.06, Ta2 −4.03.", "At another element's site that isn't called unsure, a coarser mesh of k-points may change the gradient by up to a quarter, or by 0.04 × 10²¹ V/m² where it is small.", "The remaining notes are on the crystal's structure and ground state.", "Another structure of this formula, one from Alexandria in space group Amm2 too but with its atoms arranged differently, lies 8 meV per atom below the crystal."]}, "run_times": {"this_property": ["r²SCAN single point with electric field gradients, 2 runs (16 atoms): 35 s (360 k-points) and 56 s (700 k-points) on 16 vCPUs (Intel Xeon).", "r²SCAN single point (16 atoms, 360 k-points): 16 s on 16 vCPUs (AMD EPYC).", "Together these used 29 vCPU-minutes."]}}